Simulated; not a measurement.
{"material": "amorphous Al₂O₃ on Ge", "family": "amorphous insulators on silicon, germanium and other cubic channels", "design": {"channel": "Ge", "host": "Al", "guest": "Al", "share": 0.3, "nitrogen": 0}, "what": "one periodic stack of amorphous Al₂O₃ and Ge(001), with two interfaces", "formula": "Al60Ge88O106", "method": "A stack is periodic, with two abrupt interfaces on Ge(001), and has no native oxide, interlayer, hydrogen or fixed charge. The insulator has just enough extra anions to take the electrons of the faces' cut bonds. The insulator was melted and quenched between the faces by the learned potential PET-MAD, with every mass set to 25 u, under restraints that keep the channel whole, its back bonds free of anions, the anions apart and the film unpolarised. Then r²SCAN relaxed it for up to about eight steps at one k-point, with the channel's inner planes held, and lined up the two sides by the potentials at their atoms. The insulator's edges are medians over 6 cells of the glass alone, which PET-MAD quenched and r²SCAN relaxed. They are from PBE0 with 1/ε∞ of exact exchange, in one snapshot of PET-MAD's zero-point and 300 K vibrations. The channel's edges are HSE06's at r²SCAN's lattice, with the valence edge raised as spin–orbit coupling raises r²SCAN's. The code is our DFT code, but for the channel's lattice and spin–orbit shift and the glass's ε∞, which are VASP's.", "check_against_measurements": {"summary": "This method failed its check, against internal photoemission from one group on 12 channels and photoemission from seven groups on silicon. Between channels, a change in the insulator's conduction edge over the channel's valence edge was 0.68 eV off (root mean square), where 0.5 was allowed and predicting no change gives 0.70. A change of insulator was 0.69 eV off for electrons, against 0.64, and 0.87 for holes, against 0.92. Without silica, both were about twice as far off as predicting no change. Against internal photoemission, the conduction edges of insulators other than silica lay 0.5 eV too low on silicon, on average, and 0.5 eV too high on germanium. Barriers for holes were 0.7 eV too high on average, and Al₂O₃'s and HfO₂'s on silicon 0.9 to 2.3 eV too high. Nine of the alloy channels weren't compared, SiGe among them. The channel's gap, which the barrier for electrons subtracts, is unchecked, as are the density, the permittivity and the bonds.", "properties": {}}, "caveats": ["The potential feels no long-range field, and it sets where the ions near the interface end up, and so the interface's dipole. Melting eight pairs again in r²SCAN moved their mean barriers by up to 0.7 eV, and the standard errors leave that out.", "A stack has a gap if r²SCAN gives it over 0.3 eV at its one k-point. The others are averaged in, and the mean is unsound if they are the majority.", "By our own rule, a cell is partly crystallised if its cations' strongest Bragg peak is over half a perfect crystal's. Glassy ones have 0.15 to 0.4 of it, and some lie between.", "The hybrid's gaps of these glasses can miss those of real films by about 2 eV either way. Silica's is 9.9 eV against a measured 8.9 (Afanas'ev and Stesmans, 2000)."], "against_photoemission": "In this design's mean, the insulator's conduction edge over the channel's valence edge is 0.47 eV above one group's measured value, and the barrier for holes is 0.73 eV above what follows from that group's gap of the insulator.", "this_stack": {"electron_barrier_ev": 3.062, "hole_barrier_ev": 3.57, "r2scan_gap_at_one_k_point_ev": 0.351}, "mean_of_all_stacks": {"electron_barrier_ev": 2.698, "hole_barrier_ev": 3.934, "percent_with_a_gap": 90.0}, "partly_crystallised": false, "strongest_bragg_peak_of_the_cations": 0.156, "mean_atom_of_the_channel_faces": {"bonds_to_insulator_anions": 1.875, "bonds_to_insulator_cations": 0.062, "bonds_along_the_face": 0.125, "share_with_under_four_bonds": 0.062}, "largest_force_left_ev_angstrom": 0.076, "quench_ps": 13.8, "structure_from_learned_potential": {"lattice_angstrom": [[11.361, 0.0, 0.0], [0.0, 11.361, 0.0], [0.0, 0.0, 32.074]], "sites_fractional": [["Ge", 0.0361, 0.0423, 0.441], ["Ge", 0.2787, 0.2309, 0.4425], ["Ge", 0.0168, 0.5653, 0.4644], ["Ge", 0.2536, 0.7328, 0.4434], ["Ge", 0.5679, 0.049, 0.4381], ["Ge", 0.7234, 0.214, 0.4546], ["Ge", 0.5496, 0.5185, 0.4434], ["Ge", 0.7428, 0.7427, 0.4306], ["Ge", 0.14, 0.3864, 0.4078], ["Ge", 0.4028, 0.1217, 0.3939], ["Ge", 0.1323, 0.8749, 0.4016], ["Ge", 0.3937, 0.6228, 0.3999], ["Ge", 0.6428, 0.36, 0.4008], ["Ge", 0.8704, 0.1376, 0.4014], ["Ge", 0.6289, 0.8852, 0.3923], ["Ge", 0.8949, 0.6178, 0.3991], ["Ge", 0.0068, 0.2603, 0.358], ["Ge", 0.2562, 0.0009, 0.3557], ["Ge", 0.0068, 0.7538, 0.3554], ["Ge", 0.2574, 0.502, 0.3565], ["Ge", 0.5085, 0.2602, 0.3523], ["Ge", 0.7616, 0.0069, 0.3528], ["Ge", 0.5015, 0.7539, 0.3534], ["Ge", 0.7579, 0.4969, 0.3563], ["Ge", 0.125, 0.125, 0.3099], ["Ge", 0.375, 0.375, 0.3099], ["Ge", 0.125, 0.625, 0.3099], ["Ge", 0.375, 0.875, 0.3099], ["Ge", 0.625, 0.125, 0.3099], ["Ge", 0.875, 0.375, 0.3099], ["Ge", 0.625, 0.625, 0.3099], ["Ge", 0.875, 0.875, 0.3099], ["Ge", 0.0, 0.0, 0.2657], ["Ge", 0.25, 0.25, 0.2657], ["Ge", 0.0, 0.5, 0.2657], ["Ge", 0.25, 0.75, 0.2657], ["Ge", 0.5, 0.0, 0.2657], ["Ge", 0.75, 0.25, 0.2657], ["Ge", 0.5, 0.5, 0.2657], ["Ge", 0.75, 0.75, 0.2657], ["Ge", 0.125, 0.375, 0.2214], ["Ge", 0.375, 0.125, 0.2214], ["Ge", 0.125, 0.875, 0.2214], ["Ge", 0.375, 0.625, 0.2214], ["Ge", 0.625, 0.375, 0.2214], ["Ge", 0.875, 0.125, 0.2214], ["Ge", 0.625, 0.875, 0.2214], ["Ge", 0.875, 0.625, 0.2214], ["Ge", 0.0, 0.25, 0.1771], ["Ge", 0.25, 0.0, 0.1771], ["Ge", 0.0, 0.75, 0.1771], ["Ge", 0.25, 0.5, 0.1771], ["Ge", 0.5, 0.25, 0.1771], ["Ge", 0.75, 0.0, 0.1771], ["Ge", 0.5, 0.75, 0.1771], ["Ge", 0.75, 0.5, 0.1771], ["Ge", 0.125, 0.125, 0.1328], ["Ge", 0.375, 0.375, 0.1328], ["Ge", 0.125, 0.625, 0.1328], ["Ge", 0.375, 0.875, 0.1328], ["Ge", 0.625, 0.125, 0.1328], ["Ge", 0.875, 0.375, 0.1328], ["Ge", 0.625, 0.625, 0.1328], ["Ge", 0.875, 0.875, 0.1328], ["Ge", 0.0063, 0.999, 0.091], ["Ge", 0.2428, 0.2586, 0.0886], ["Ge", 0.9975, 0.5039, 0.0855], ["Ge", 0.2506, 0.7509, 0.0853], ["Ge", 0.4985, 0.9994, 0.0864], ["Ge", 0.7509, 0.2491, 0.0882], ["Ge", 0.4986, 0.5006, 0.0873], ["Ge", 0.7473, 0.7514, 0.0875], ["Ge", 0.1188, 0.3786, 0.0398], ["Ge", 0.3711, 0.1349, 0.0474], ["Ge", 0.129, 0.8881, 0.0433], ["Ge", 0.3788, 0.627, 0.0398], ["Ge", 0.6198, 0.3676, 0.0442], ["Ge", 0.8872, 0.1261, 0.0487], ["Ge", 0.6251, 0.8736, 0.0407], ["Ge", 0.8778, 0.6375, 0.0411], ["Ge", 0.0121, 0.2287, 0.9967], ["Ge", 0.2346, 0.0383, 0.0006], ["Ge", 0.9784, 0.7973, 0.9999], ["Ge", 0.2706, 0.4792, 0.9975], ["Ge", 0.4756, 0.2622, 0.9984], ["Ge", 0.7729, 0.9973, 0.006], ["Ge", 0.5228, 0.7293, 0.9922], ["Ge", 0.7344, 0.5092, 0.0045], ["O", 0.3185, 0.9668, 0.7219], ["O", 0.8176, 0.2767, 0.6258], ["O", 0.4265, 0.7305, 0.7495], ["O", 0.1676, 0.6004, 0.4519], ["Al", 0.929, 0.2078, 0.8935], ["Al", 0.0313, 0.9884, 0.5422], ["O", 0.7746, 0.7042, 0.5565], ["Al", 0.5296, 0.3119, 0.7878], ["Al", 0.9679, 0.4338, 0.7225], ["O", 0.1532, 0.1417, 0.4293], ["O", 0.1598, 0.4673, 0.5628], ["O", 0.9771, 0.5262, 0.9468], ["O", 0.7214, 0.1147, 0.977], ["O", 0.1074, 0.5046, 0.7044], ["Al", 0.3232, 0.9567, 0.8363], ["Al", 0.4849, 0.3005, 0.8885], ["Al", 0.5094, 0.3445, 0.698], ["O", 0.5095, 0.1933, 0.9503], ["O", 0.5162, 0.4248, 0.9168], ["O", 0.203, 0.3532, 0.6403], ["Al", 0.5164, 0.8642, 0.9021], ["Al", 0.196, 0.1164, 0.5979], ["Al", 0.3002, 0.6492, 0.7648], ["Al", 0.3511, 0.6557, 0.6308], ["Al", 0.8108, 0.5908, 0.6963], ["Al", 0.5495, 0.4515, 0.5458], ["Al", 0.447, 0.8588, 0.5061], ["Al", 0.9411, 0.1969, 0.6027], ["Al", 0.6657, 0.5353, 0.7725], ["O", 0.6705, 0.625, 0.7246], ["Al", 0.2456, 0.4813, 0.667], ["Al", 0.8962, 0.6003, 0.7987], ["O", 0.9031, 0.5185, 0.5834], ["O", 0.3781, 0.5844, 0.8687], ["O", 0.2113, 0.394, 0.862], ["Al", 0.258, 0.5259, 0.8916], ["O", 0.1697, 0.9861, 0.5682], ["Al", 0.7375, 0.3314, 0.6698], ["O", 0.9937, 0.4948, 0.8248], ["O", 0.4286, 0.9398, 0.5541], ["O", 0.938, 0.6661, 0.6717], ["O", 0.2374, 0.0902, 0.8284], ["O", 0.6071, 0.7995, 0.6084], ["Al", 0.1865, 0.8777, 0.7203], ["O", 0.682, 0.3837, 0.5583], ["O", 0.1062, 0.9201, 0.7635], ["Al", 0.5914, 0.554, 0.6342], ["O", 0.7778, 0.4653, 0.801], ["Al", 0.0199, 0.4446, 0.5483], ["Al", 0.2153, 0.2178, 0.8658], ["O", 0.2179, 0.1957, 0.7157], ["Al", 0.3083, 0.9178, 0.5876], ["Al", 0.5931, 0.9089, 0.8147], ["O", 0.936, 0.8704, 0.5413], ["O", 0.932, 0.0559, 0.581], ["Al", 0.1338, 0.7231, 0.8382], ["O", 0.3602, 0.427, 0.7015], ["Al", 0.887, 0.3684, 0.8193], ["O", 0.6335, 0.2055, 0.7935], ["Al", 0.7522, 0.9086, 0.734], ["O", 0.5294, 0.8454, 0.6933], ["O", 0.3944, 0.9514, 0.8837], ["O", 0.7994, 0.8201, 0.4724], ["Al", 0.1374, 0.248, 0.6708], ["Al", 0.6633, 0.1211, 0.9265], ["O", 0.1408, 0.6368, 0.8847], ["O", 0.6037, 0.2046, 0.8807], ["Al", 0.8159, 0.3829, 0.5806], ["Al", 0.7096, 0.1526, 0.8445], ["O", 0.0667, 0.7564, 0.9582], ["O", 0.0394, 0.1316, 0.7792], ["O", 0.5735, 0.4176, 0.7499], ["Al", 0.9164, 0.8261, 0.6744], ["O", 0.948, 0.3068, 0.5638], ["O", 0.9599, 0.3449, 0.7692], ["O", 0.3118, 0.8068, 0.4861], ["O", 0.6543, 0.2422, 0.7035], ["O", 0.1958, 0.7229, 0.7337], ["O", 0.5854, 0.806, 0.8569], ["O", 0.4848, 0.6333, 0.6634], ["O", 0.0773, 0.1615, 0.6296], ["Al", 0.3157, 0.3811, 0.751], ["Al", 0.4496, 0.1264, 0.6291], ["O", 0.6007, 0.4102, 0.657], ["Al", 0.8661, 0.7564, 0.515], ["Al", 0.3871, 0.2329, 0.5419], ["O", 0.706, 0.9784, 0.5623], ["O", 0.946, 0.2743, 0.9486], ["Al", 0.3693, 0.1287, 0.7199], ["O", 0.516, 0.0605, 0.7329], ["Al", 0.4661, 0.907, 0.7422], ["Al", 0.6271, 0.5202, 0.927], ["O", 0.9496, 0.9659, 0.8153], ["O", 0.5063, 0.9816, 0.4809], ["O", 0.3246, 0.7806, 0.6044], ["O", 0.6955, 0.6057, 0.8918], ["O", 0.3623, 0.362, 0.9821], ["O", 0.6955, 0.0097, 0.8284], ["Al", 0.8894, 0.0925, 0.7903], ["O", 0.8458, 0.2092, 0.8227], ["O", 0.3253, 0.0084, 0.9591], ["Al", 0.1424, 0.4654, 0.8168], ["O", 0.1838, 0.3572, 0.778], ["O", 0.4124, 0.2582, 0.7553], ["O", 0.2018, 0.6128, 0.8072], ["O", 0.0002, 0.4369, 0.4932], ["O", 0.1217, 0.1298, 0.9785], ["Al", 0.2743, 0.3984, 0.5876], ["O", 0.2227, 0.6366, 0.6607], ["O", 0.3446, 0.2101, 0.4908], ["O", 0.5468, 0.7525, 0.5175], ["O", 0.4386, 0.9315, 0.8002], ["O", 0.9991, 0.7246, 0.8109], ["Al", 0.8376, 0.9257, 0.5801], ["O", 0.8882, 0.8355, 0.7354], ["O", 0.5607, 0.0204, 0.6304], ["O", 0.355, 0.2024, 0.892], ["O", 0.4878, 0.7619, 0.9413], ["O", 0.7385, 0.6065, 0.643], ["O", 0.076, 0.8396, 0.6821], ["Al", 0.6661, 0.6728, 0.8458], ["Al", 0.098, 0.665, 0.6917], ["Al", 0.0825, 0.2542, 0.752], ["O", 0.071, 0.1803, 0.8765], ["O", 0.6165, 0.5982, 0.9791], ["O", 0.8324, 0.4347, 0.6919], ["Al", 0.6163, 0.719, 0.5627], ["O", 0.9815, 0.6679, 0.5021], ["O", 0.6273, 0.8686, 0.7628], ["Al", 0.5625, 0.008, 0.573], ["Al", 0.4184, 0.0726, 0.9222], ["O", 0.8809, 0.817, 0.6184], ["Al", 0.9744, 0.8472, 0.7803], ["O", 0.7578, 0.8974, 0.6786], ["O", 0.6655, 0.6203, 0.4512], ["Al", 0.6484, 0.1382, 0.7439], ["O", 0.3145, 0.0453, 0.6237], ["O", 0.5701, 0.5887, 0.8124], ["O", 0.5694, 0.9963, 0.9234], ["O", 0.8851, 0.3564, 0.8786], ["O", 0.7984, 0.1251, 0.8961], ["O", 0.3653, 0.5076, 0.7784], ["Al", 0.6173, 0.8881, 0.6512], ["O", 0.2565, 0.2344, 0.5724], ["O", 0.4165, 0.377, 0.5578], ["O", 0.3458, 0.5043, 0.6203], ["O", 0.7517, 0.4416, 0.9532], ["O", 0.5638, 0.5763, 0.5803], ["Al", 0.5333, 0.6979, 0.7105], ["O", 0.4316, 0.2116, 0.6739], ["O", 0.4888, 0.1535, 0.5744], ["O", 0.2236, 0.5358, 0.947], ["O", 0.0208, 0.2897, 0.7013], ["Al", 0.1068, 0.0138, 0.8089], ["Al", 0.846, 0.6586, 0.6056], ["Al", 0.8914, 0.4165, 0.9288], ["O", 0.4721, 0.3632, 0.835], ["O", 0.9087, 0.5768, 0.7434], ["Al", 0.0858, 0.6217, 0.9359], ["O", 0.036, 0.0528, 0.4946], ["O", 0.5212, 0.4698, 0.4927], ["O", 0.8692, 0.8952, 0.9794], ["Al", 0.4434, 0.5167, 0.8278], ["O", 0.7856, 0.0591, 0.7485], ["O", 0.193, 0.8676, 0.8354], ["O", 0.7717, 0.6895, 0.8073]]}, "structure_after_r2scan": {"lattice_angstrom": [[11.361, 0.0, 0.0], [0.0, 11.361, 0.0], [0.0, 0.0, 32.074]], "sites_fractional": [["Ge", 0.0268, 0.0356, 0.4433], ["Ge", 0.2676, 0.2252, 0.4463], ["Ge", 0.0022, 0.564, 0.4682], ["Ge", 0.2409, 0.73, 0.4468], ["Ge", 0.559, 0.0452, 0.4415], ["Ge", 0.7149, 0.2098, 0.4585], ["Ge", 0.5407, 0.5168, 0.4471], ["Ge", 0.7349, 0.7397, 0.4337], ["Ge", 0.138, 0.3762, 0.4046], ["Ge", 0.3961, 0.1215, 0.3953], ["Ge", 0.1281, 0.8722, 0.4], ["Ge", 0.3845, 0.6227, 0.4003], ["Ge", 0.6403, 0.357, 0.4006], ["Ge", 0.8597, 0.1383, 0.4008], ["Ge", 0.6226, 0.8838, 0.394], ["Ge", 0.8897, 0.6167, 0.4008], ["Ge", 0.0029, 0.2547, 0.3578], ["Ge", 0.2531, 0.0005, 0.3558], ["Ge", 0.0024, 0.7493, 0.3554], ["Ge", 0.2531, 0.5003, 0.3564], ["Ge", 0.5054, 0.2571, 0.3529], ["Ge", 0.7567, 0.0033, 0.3533], ["Ge", 0.499, 0.7509, 0.3541], ["Ge", 0.7545, 0.4965, 0.3568], ["Ge", 0.125, 0.125, 0.3099], ["Ge", 0.375, 0.375, 0.3099], ["Ge", 0.125, 0.625, 0.3099], ["Ge", 0.375, 0.875, 0.3099], ["Ge", 0.625, 0.125, 0.3099], ["Ge", 0.875, 0.375, 0.3099], ["Ge", 0.625, 0.625, 0.3099], ["Ge", 0.875, 0.875, 0.3099], ["Ge", 0.0, 0.0, 0.2657], ["Ge", 0.25, 0.25, 0.2657], ["Ge", 0.0, 0.5, 0.2657], ["Ge", 0.25, 0.75, 0.2657], ["Ge", 0.5, 0.0, 0.2657], ["Ge", 0.75, 0.25, 0.2657], ["Ge", 0.5, 0.5, 0.2657], ["Ge", 0.75, 0.75, 0.2657], ["Ge", 0.125, 0.375, 0.2214], ["Ge", 0.375, 0.125, 0.2214], ["Ge", 0.125, 0.875, 0.2214], ["Ge", 0.375, 0.625, 0.2214], ["Ge", 0.625, 0.375, 0.2214], ["Ge", 0.875, 0.125, 0.2214], ["Ge", 0.625, 0.875, 0.2214], ["Ge", 0.875, 0.625, 0.2214], ["Ge", 0.0, 0.25, 0.1771], ["Ge", 0.25, 0.0, 0.1771], ["Ge", 0.0, 0.75, 0.1771], ["Ge", 0.25, 0.5, 0.1771], ["Ge", 0.5, 0.25, 0.1771], ["Ge", 0.75, 0.0, 0.1771], ["Ge", 0.5, 0.75, 0.1771], ["Ge", 0.75, 0.5, 0.1771], ["Ge", 0.125, 0.125, 0.1328], ["Ge", 0.375, 0.375, 0.1328], ["Ge", 0.125, 0.625, 0.1328], ["Ge", 0.375, 0.875, 0.1328], ["Ge", 0.625, 0.125, 0.1328], ["Ge", 0.875, 0.375, 0.1328], ["Ge", 0.625, 0.625, 0.1328], ["Ge", 0.875, 0.875, 0.1328], ["Ge", 0.0015, 0.0029, 0.0916], ["Ge", 0.2398, 0.2597, 0.0893], ["Ge", 0.9928, 0.5061, 0.0866], ["Ge", 0.2467, 0.7521, 0.0864], ["Ge", 0.4961, 0.9992, 0.0874], ["Ge", 0.746, 0.2519, 0.0889], ["Ge", 0.4947, 0.5016, 0.0877], ["Ge", 0.7436, 0.7521, 0.0881], ["Ge", 0.1078, 0.3762, 0.0411], ["Ge", 0.364, 0.1305, 0.0487], ["Ge", 0.12, 0.8855, 0.0448], ["Ge", 0.3682, 0.6236, 0.0405], ["Ge", 0.6107, 0.3649, 0.044], ["Ge", 0.8758, 0.1248, 0.0493], ["Ge", 0.6172, 0.8705, 0.0412], ["Ge", 0.8692, 0.6353, 0.0412], ["Ge", 0.9994, 0.227, 0.9981], ["Ge", 0.2216, 0.0366, 0.0032], ["Ge", 0.9681, 0.7962, 0.0018], ["Ge", 0.2571, 0.4752, 0.9992], ["Ge", 0.4616, 0.2599, 0.9996], ["Ge", 0.7624, 0.9945, 0.0072], ["Ge", 0.51, 0.7255, 0.9946], ["Ge", 0.7221, 0.509, 0.0056], ["O", 0.2872, 0.9585, 0.7248], ["O", 0.794, 0.2722, 0.6282], ["O", 0.3955, 0.7217, 0.7523], ["O", 0.1524, 0.604, 0.4567], ["Al", 0.9035, 0.2007, 0.895], ["Al", 0.0091, 0.9814, 0.5451], ["O", 0.7508, 0.7004, 0.5616], ["Al", 0.4938, 0.2959, 0.791], ["Al", 0.9373, 0.4278, 0.7238], ["O", 0.1436, 0.1349, 0.4349], ["O", 0.1398, 0.4605, 0.5638], ["O", 0.9563, 0.5192, 0.9497], ["O", 0.7018, 0.1084, 0.9785], ["O", 0.076, 0.4987, 0.7055], ["Al", 0.2946, 0.948, 0.8391], ["Al", 0.4612, 0.2939, 0.8915], ["Al", 0.4794, 0.3368, 0.6993], ["O", 0.4892, 0.187, 0.9518], ["O", 0.4977, 0.4154, 0.9208], ["O", 0.1745, 0.3476, 0.6421], ["Al", 0.4918, 0.8573, 0.9042], ["Al", 0.174, 0.1093, 0.6007], ["Al", 0.2703, 0.6403, 0.7674], ["Al", 0.3225, 0.6487, 0.6326], ["Al", 0.7785, 0.5845, 0.6986], ["Al", 0.5265, 0.4494, 0.5494], ["Al", 0.4309, 0.8582, 0.5089], ["Al", 0.9178, 0.1941, 0.6045], ["Al", 0.6301, 0.5165, 0.7729], ["O", 0.6369, 0.6123, 0.7272], ["Al", 0.2167, 0.4748, 0.6694], ["Al", 0.8658, 0.5957, 0.8002], ["O", 0.8826, 0.5176, 0.5875], ["O", 0.3547, 0.5743, 0.8717], ["O", 0.183, 0.386, 0.8637], ["Al", 0.2322, 0.5169, 0.893], ["O", 0.1481, 0.9804, 0.5701], ["Al", 0.709, 0.3222, 0.6718], ["O", 0.963, 0.4877, 0.8259], ["O", 0.4072, 0.9343, 0.557], ["O", 0.9047, 0.6592, 0.6713], ["O", 0.2105, 0.0822, 0.8308], ["O", 0.5742, 0.8151, 0.6069], ["Al", 0.1561, 0.8684, 0.7239], ["O", 0.6604, 0.3873, 0.5628], ["O", 0.0775, 0.9117, 0.7672], ["Al", 0.5614, 0.5461, 0.6367], ["O", 0.7478, 0.4613, 0.8022], ["Al", 0.998, 0.443, 0.5512], ["Al", 0.19, 0.2103, 0.8677], ["O", 0.1864, 0.1876, 0.7176], ["Al", 0.285, 0.9104, 0.5895], ["Al", 0.5611, 0.8992, 0.8172], ["O", 0.9146, 0.8635, 0.546], ["O", 0.9106, 0.0546, 0.5819], ["Al", 0.1064, 0.7156, 0.841], ["O", 0.3304, 0.4178, 0.7043], ["Al", 0.8568, 0.3621, 0.8205], ["O", 0.6023, 0.1943, 0.7954], ["Al", 0.7229, 0.8972, 0.7385], ["O", 0.4954, 0.8366, 0.6955], ["O", 0.3707, 0.9459, 0.8857], ["O", 0.7814, 0.8163, 0.4768], ["Al", 0.1094, 0.2424, 0.6729], ["Al", 0.6397, 0.1136, 0.9284], ["O", 0.115, 0.6269, 0.8869], ["O", 0.5767, 0.1955, 0.8823], ["Al", 0.7947, 0.3835, 0.5849], ["Al", 0.6805, 0.1427, 0.846], ["O", 0.055, 0.7496, 0.9607], ["O", 0.0116, 0.1255, 0.7812], ["O", 0.5382, 0.4004, 0.752], ["Al", 0.8859, 0.8209, 0.6782], ["O", 0.9248, 0.3066, 0.5666], ["O", 0.9268, 0.3371, 0.7701], ["O", 0.2949, 0.8075, 0.4887], ["O", 0.6271, 0.2322, 0.705], ["O", 0.166, 0.7132, 0.7362], ["O", 0.5547, 0.7953, 0.8588], ["O", 0.4564, 0.6283, 0.6653], ["O", 0.0533, 0.1549, 0.6314], ["Al", 0.2854, 0.3727, 0.7539], ["Al", 0.4258, 0.1192, 0.6331], ["O", 0.5721, 0.4027, 0.6592], ["Al", 0.8437, 0.7501, 0.52], ["Al", 0.3707, 0.2245, 0.5465], ["O", 0.6862, 0.9821, 0.5641], ["O", 0.9278, 0.2682, 0.9502], ["Al", 0.3368, 0.1204, 0.7233], ["O", 0.4848, 0.0529, 0.7353], ["Al", 0.435, 0.8996, 0.7447], ["Al", 0.6077, 0.5133, 0.9289], ["O", 0.9206, 0.9613, 0.818], ["O", 0.4891, 0.9799, 0.4828], ["O", 0.2966, 0.7713, 0.6049], ["O", 0.6712, 0.597, 0.8925], ["O", 0.343, 0.3536, 0.9847], ["O", 0.6627, 0.999, 0.8319], ["Al", 0.8621, 0.0869, 0.7919], ["O", 0.8148, 0.2028, 0.8239], ["O", 0.3068, 0.0015, 0.961], ["Al", 0.1119, 0.4585, 0.8188], ["O", 0.1507, 0.3526, 0.7793], ["O", 0.373, 0.2445, 0.761], ["O", 0.1742, 0.6047, 0.8102], ["O", 0.9813, 0.434, 0.4954], ["O", 0.1104, 0.1295, 0.9811], ["Al", 0.2508, 0.3911, 0.59], ["O", 0.1935, 0.6301, 0.6621], ["O", 0.3332, 0.2047, 0.4941], ["O", 0.529, 0.7489, 0.5188], ["O", 0.4076, 0.9224, 0.8024], ["O", 0.9738, 0.7165, 0.8133], ["Al", 0.8145, 0.9255, 0.583], ["O", 0.8604, 0.8277, 0.7388], ["O", 0.5399, 0.018, 0.6368], ["O", 0.3295, 0.1969, 0.8946], ["O", 0.4673, 0.7568, 0.9444], ["O", 0.7056, 0.6049, 0.6455], ["O", 0.0453, 0.8299, 0.6857], ["Al", 0.6403, 0.6657, 0.8468], ["Al", 0.0689, 0.6582, 0.6936], ["Al", 0.0515, 0.2481, 0.7532], ["O", 0.045, 0.1727, 0.8778], ["O", 0.6034, 0.5963, 0.9805], ["O", 0.8004, 0.4289, 0.6937], ["Al", 0.5925, 0.7165, 0.5654], ["O", 0.9598, 0.6636, 0.5057], ["O", 0.5952, 0.859, 0.7653], ["Al", 0.5432, 0.9909, 0.58], ["Al", 0.3971, 0.0665, 0.9237], ["O", 0.8524, 0.8196, 0.6224], ["Al", 0.9447, 0.8399, 0.7841], ["O", 0.7253, 0.8833, 0.6832], ["O", 0.6582, 0.6146, 0.4533], ["Al", 0.6188, 0.1285, 0.7455], ["O", 0.2916, 0.036, 0.6264], ["O", 0.5443, 0.5798, 0.8135], ["O", 0.5465, 0.9883, 0.9258], ["O", 0.8604, 0.3493, 0.8803], ["O", 0.7732, 0.1191, 0.8977], ["O", 0.3366, 0.4988, 0.7812], ["Al", 0.5879, 0.8811, 0.6554], ["O", 0.2367, 0.2269, 0.5753], ["O", 0.396, 0.371, 0.5606], ["O", 0.3208, 0.4967, 0.623], ["O", 0.7335, 0.437, 0.9549], ["O", 0.5346, 0.5767, 0.5832], ["Al", 0.5014, 0.6899, 0.7134], ["O", 0.4017, 0.205, 0.6775], ["O", 0.468, 0.1434, 0.5792], ["O", 0.2033, 0.5267, 0.9488], ["O", 0.9909, 0.2841, 0.7024], ["Al", 0.0783, 0.0086, 0.8116], ["Al", 0.8242, 0.6568, 0.6119], ["Al", 0.8719, 0.4097, 0.9303], ["O", 0.4463, 0.3562, 0.8382], ["O", 0.8793, 0.5723, 0.7445], ["Al", 0.066, 0.6139, 0.9387], ["O", 0.014, 0.0391, 0.4962], ["O", 0.5061, 0.4655, 0.4953], ["O", 0.862, 0.8956, 0.9807], ["Al", 0.4173, 0.509, 0.8298], ["O", 0.7558, 0.0493, 0.7513], ["O", 0.1649, 0.86, 0.8394], ["O", 0.7504, 0.6932, 0.8114]]}, "definitions": "The barrier for holes is the channel's valence edge less the insulator's, and that for electrons is the insulator's conduction edge less the channel's. By our own rule, the glass's valence edge passes over one filled level for every 20 anions, which in oxides usually puts it 0.2 to 0.7 eV under the highest, and with nitrogen can put it further. Its conduction edge passes over up to as many empty levels that are spread over fewer than ten atoms.", "run_times": ["r²SCAN and HSE06 on the channel's crystal in our DFT code (8 atoms): 44 s on 16 vCPUs (Intel Xeon).", "melt, quench and vibrations of the glass with PET-MAD, 6 runs (125 atoms): 1,840 to 2,189 s each on 4 vCPUs (Intel Xeon).", "r²SCAN relaxation of the glass in our DFT code, 6 runs (125 atoms): 111 to 282 s each on 16 vCPUs (AMD EPYC, Intel Xeon).", "levels of the glass in our DFT code, once with HSE06 and twice with dielectric-dependent PBE0, 6 runs (125 atoms): 141 to 354 s each on 16 vCPUs (AMD EPYC, Intel Xeon).", "melt and quench of the insulator on the channel with PET-MAD, 10 runs (254 atoms): 666 to 2,299 s each on 16 vCPUs (AMD EPYC, Intel Xeon).", "r²SCAN relaxation of the stack in our DFT code, 10 runs (254 atoms): 163 to 1,017 s each on 16 vCPUs (AMD EPYC, Intel Xeon)."]}